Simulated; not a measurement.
{"formula": "NiB", "space_group": "Cmcm", "property": "relaxed structure and ground state", "method": {"name": "vdW-DF-cx", "program": "VASP 6.6.1", "in_general": "The crystal is relaxed with density functional theory in VASP, a plane-wave PAW code, using vdW-DF-cx, a nonlocal van der Waals functional, with spin. DFT starts from a learned potential's guess (PET-MAD or PET-OMat) where that lies near the starting structure, and from the starting structure too where the guess goes far. A few collinear magnetic orders are tried wherever a moment survives, and the relaxation keeps the starting symmetry unless such an order lowers it. All this is at 0 K, for perfectly ordered crystals, without zero-point energy, spin–orbit coupling or a Hubbard U. VASP gives the energies, forces and stresses, and our own optimiser moves the atoms and the cell, with the stress corrected for the finite cutoff."}, "structure": {"cell": {"a": 2.912, "b": 7.334, "c": 2.978}, "sites": [["Ni", "4c", 0, 0.1473, 0.25], ["B", "4c", 0, 0.4318, 0.25]], "relaxed_in": "vdW-DF-cx", "starting_structure": "a measured one from the Crystallography Open Database", "before_relaxation": {"space_group": "Cmcm", "cell": {"a": 2.925, "b": 7.396, "c": 2.966}, "sites": [["Ni", "4c", 0, 0.146, 0.25], ["B", "4c", 0, 0.44, 0.25]]}}, "values": {"volume_Å3_per_atom": 7.95, "density_g_per_cm3": 7.26, "formation_energy_eV_per_atom": -0.274, "band_gap_eV": 0.0, "magnetic_order": "none"}, "measured": ["Measured at an unlisted temperature: a = 2.925 Å, b = 7.396 Å and c = 2.966 Å (Wyckoff, Crystal Structures, volume 1, 1963; COD 9008947). The relaxed volume is 0.9% smaller. In the measured cell, the relaxed fractional coordinates put every atom within 0.07 Å of its measured place."], "notes_on_the_results": {"notes": ["Relaxed NiB: space group Cmcm, 4 atoms in the primitive cell, 7.95 Å³ per atom, 7.26 g/cm³", "Neighbours: Ni has 7 B (1 at 2.09, 2 at 2.15 and 4 at 2.16 Å) and 6 Ni (4 at 2.57 and 2 at 2.62 Å). B has 2 B at 1.79 Å (112° apart) and 7 Ni (1 at 2.09, 2 at 2.15 and 4 at 2.16 Å).", "Formation energy: −0.274 eV per atom, from ferromagnetic fcc Ni (space group Fm-3m) and α-rhombohedral B (space group R-3m).", "Magnetism: no moments. No lower state came from starting with parallel spins.", "Band gap (vdW-DF-cx): none, so it is a metal. Its electrons could fill whole bands, but these overlap the next by at least 1.97 eV. The density of states at the Fermi level, averaged over about 0.1 eV, is 0.28 per eV per atom."]}, "run_times": {"this_calculation": ["VASP, vdW-DF-cx single point, 4 runs (4 atoms, light settings): from 18 s (160 k-points, spin-polarised) to 33 s (864 k-points, spin-polarised) on 16 vCPUs, summing to 1.7 min.", "The learned potential PET-OMat, finite-difference Hessian to precondition DFT's relaxation, 2 runs (4 atoms): 6 to 7 s each on 4 vCPUs (AMD EPYC).", "VASP, vdW-DF-cx relaxation, 2 runs (4 atoms): 70 s (560 k-points, 4 steps) and 2.7 min (3,600 k-points, 3 steps) on 16 vCPUs (Intel Xeon).", "VASP, vdW-DF-cx single point with band energies (4 atoms, 1,440 k-points, bands at 518 k-points): 64 s on 16 vCPUs (Intel Xeon).", "Together these used 1.8 vCPU-hours."]}}